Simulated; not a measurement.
{"material": "amorphous Ta₅₃Nb₄₇ oxide", "family": "optical oxide films and glasses", "design": {"base": "Ta", "second": "Nb", "second_percent": 47, "third": null, "third_percent": 0, "fourth": null, "fourth_percent": 0}, "nominal_atomic_percent": {"Nb": 13.43, "O": 71.43, "Ta": 15.14}, "method": "One cell of this glass, which learned potentials quenched from the melt and DFT then relaxed. One cell's values scatter about the glass's. Springs kept the hot anions from pairing. So fast a quench leaves more disorder than a real glass has, and the composition may really crystallise or unmix. VASP then calculated the cells in r²SCAN+rVV10 at one k-point, without spin. A cell counts as relaxed if no force is over 0.15 eV/Å. A learned potential proposes how the ions follow a strain or a field, and directions in which it slides are pinned. That can leave one cell's modulus a fifth too high. The moduli are Voigt's averages, an upper bound. Neighbours are counted within 1.32 times the cation's usual distance to its three nearest anions, and their means are over the cations. The mean bond length averages each kind of bond's median. The formation energy is from the elements' crystals and molecules, whose runs had their own cutoff and k-meshes, with no correction. The electrons' responses are plain r²SCAN's. The spectrum is of independent electrons on a finer mesh, with the empty bands raised by HSE06's shift. Tauc's line is fitted where α is 30,000 to 200,000 per cm, and no gap is given where it ends well below the cells' lowest transitions. The index is at 633 nm, from ε∞ in a finite field, with that spectrum's dispersion.", "check_against_measurements": {"summary": "Against measurements on dense films and bulk glasses of oxides and oxynitrides, this method's mean error, and its root-mean-square error in a change, were: density 1% low and 5% (45 cases); Young's modulus 18% low and 21% (29 cases); index 1% high and 3% (34 cases); dielectric constant κ 3% low and 37% (76 cases); Tauc gap 13% low and 23% (31 cases, and 1 with no value). Over amorphous materials of all sorts, they were 1% high and 2% for 50 bond lengths, and 1% high and 13% for 53 coordination numbers. No formation energy or thermal conductivity was compared.", "properties": {"density": {"bar": "met", "least_change_taken_as_resolved": "12%"}, "Young's modulus": {"bar": "missed, with an error in a change of 21% (23% among films), against a bar of 11% and 64% for predicting no change", "least_change_taken_as_resolved": "26%"}, "refractive index": {"bar": "missed, with an error in a change of 4.1% among films, against a bar of 3.5% and 19% for predicting no change", "least_change_taken_as_resolved": "7%"}, "dielectric constant κ": {"bar": "missed, with an error in a change of 37% (45% among films), against a bar of 15% and 90% for predicting no change", "least_change_taken_as_resolved": "57%"}, "Tauc gap": {"bar": "missed, with an error in a change of 23%, against a bar of 9% and 39% for predicting no change", "least_change_taken_as_resolved": "26%"}, "mean bond length": {"bar": "missed, with an error in a change of 2.7% among films, against a bar of 2% and 22% for predicting no change", "least_change_taken_as_resolved": "4%"}, "mean coordination number": {"bar": "missed, with an error in a change of 13% (15% among films), against a bar of 10% and 69% for predicting no change", "least_change_taken_as_resolved": "17%"}}}, "atoms_in_the_cell": {"Nb": 13, "O": 70, "Ta": 15}, "density_g_per_cm3": 6.008, "youngs_modulus_gpa": 86.652, "mean_coordination": 5.571, "mean_bond_length_angstrom": 1.95, "formation_energy_ev_per_atom": -2.945, "static_dielectric_constant": 23.391, "refractive_index": 2.154, "tauc_gap_ev": 4.25, "bulk_modulus_gpa": 69.664, "shear_modulus_gpa": 33.516, "electronic_dielectric_constant": 4.416, "hse06_gap_between_levels_at_gamma_ev": 4.166, "failures": [], "structure_from_the_learned_potential": {"cubic_cell_side_angstrom": 11.285, "positions_angstrom": {"Nb": [[11.089, 9.28, 6.28], [8.992, 11.106, 10.901], [5.923, 8.618, 0.259], [4.67, 6.861, 6.131], [4.488, 5.363, 1.048], [4.371, 1.05, 9.947], [1.549, 5.472, 10.098], [4.362, 3.723, 7.57], [7.744, 2.28, 8.391], [5.603, 9.249, 3.89], [2.022, 8.458, 4.088], [10.065, 4.393, 0.814], [3.269, 4.565, 4.153]], "O": [[7.578, 9.747, 7.345], [8.261, 7.551, 9.244], [4.745, 5.54, 7.536], [0.308, 4.284, 10.737], [6.873, 10.193, 4.776], [10.335, 8.952, 10.252], [10.232, 8.725, 4.399], [6.109, 3.218, 7.508], [1.587, 3.78, 4.383], [5.895, 1.13, 10.957], [4.137, 3.101, 3.373], [1.516, 9.955, 11.025], [1.521, 0.462, 2.039], [3.075, 4.985, 11.051], [9.316, 0.711, 3.335], [9.673, 8.264, 6.938], [6.234, 8.738, 2.289], [2.425, 9.259, 2.441], [4.725, 10.805, 3.162], [1.317, 9.88, 4.983], [2.773, 5.837, 5.657], [8.825, 3.544, 7.613], [7.828, 9.636, 11.188], [1.154, 7.083, 10.988], [5.798, 1.269, 5.308], [9.876, 7.965, 1.538], [0.268, 1.26, 4.211], [0.903, 7.196, 3.321], [3.148, 0.945, 4.561], [2.875, 8.483, 9.38], [7.28, 7.253, 0.404], [8.237, 1.099, 0.634], [8.246, 6.843, 3.253], [7.472, 2.983, 10.028], [0.929, 7.603, 5.955], [5.843, 7.788, 7.433], [3.25, 5.517, 2.52], [10.528, 5.375, 2.183], [0.754, 6.862, 8.63], [3.369, 7.897, 7.034], [6.184, 1.88, 2.361], [9.572, 5.893, 10.969], [3.491, 3.216, 6.011], [8.138, 1.119, 6.358], [8.881, 0.762, 9.286], [5.964, 5.462, 2.348], [4.731, 7.077, 0.401], [3.199, 0.941, 0.101], [5.435, 3.839, 0.41], [1.298, 1.655, 6.888], [10.852, 2.625, 1.496], [8.111, 6.079, 6.733], [5.649, 8.868, 9.705], [10.399, 11.023, 6.122], [9.92, 2.97, 5.285], [7.799, 4.438, 4.672], [10.493, 11.118, 0.812], [2.301, 4.921, 8.317], [10.096, 5.896, 4.759], [3.905, 2.66, 9.1], [6.238, 0.825, 8.237], [6.254, 7.473, 4.921], [3.87, 10.845, 8.987], [11.129, 4.932, 6.826], [0.635, 9.465, 8.011], [4.882, 10.168, 6.74], [5.039, 5.322, 4.858], [3.928, 8.159, 4.482], [4.421, 9.848, 0.602], [8.304, 3.745, 1.192]], "Ta": [[6.852, 5.851, 3.923], [6.844, 2.552, 0.722], [1.76, 1.997, 5.244], [0.931, 8.619, 9.718], [9.302, 4.702, 5.975], [1.291, 6.023, 6.976], [6.525, 11.123, 6.634], [4.33, 9.059, 8.314], [11.002, 0.984, 2.255], [7.891, 7.816, 7.522], [4.881, 1.34, 3.765], [9.044, 7.684, 11.152], [9.614, 1.148, 5.135], [10.191, 7.229, 3.342], [2.675, 10.544, 1.021]]}}, "structure_relaxed_by_dft": {"cubic_cell_side_angstrom": 11.17, "positions_angstrom": {"Nb": [[0.035, 9.298, 6.449], [9.043, 10.845, 10.709], [5.879, 8.537, 0.143], [4.547, 6.87, 6.025], [4.609, 5.29, 1.058], [4.319, 1.026, 9.869], [1.582, 5.352, 10.048], [4.256, 3.754, 7.579], [7.661, 2.3, 8.297], [5.235, 9.171, 3.703], [1.671, 8.37, 3.992], [9.965, 4.248, 0.74], [3.228, 4.45, 4.135]], "O": [[7.433, 9.689, 6.811], [8.225, 7.523, 8.912], [4.693, 5.543, 7.462], [0.359, 4.111, 10.591], [6.2, 10.571, 4.448], [10.216, 8.957, 10.165], [10.767, 8.736, 3.881], [6.022, 3.232, 7.598], [1.579, 3.619, 4.31], [5.846, 1.026, 10.896], [4.145, 2.933, 3.449], [1.589, 9.889, 11.074], [1.561, 0.548, 2.164], [3.106, 4.923, 10.973], [9.179, 0.648, 3.375], [9.602, 8.204, 6.613], [6.046, 8.699, 2.181], [2.184, 9.094, 2.383], [4.244, 10.701, 2.811], [1.439, 9.835, 5.269], [2.727, 5.736, 5.6], [8.661, 3.653, 7.527], [7.753, 9.494, 11.04], [1.088, 6.955, 11.022], [5.645, 1.561, 5.449], [9.792, 7.729, 1.369], [0.258, 1.162, 4.277], [1.023, 6.767, 3.304], [3.214, 0.769, 4.744], [2.912, 8.293, 9.449], [7.225, 7.1, 0.3], [8.268, 0.987, 0.611], [8.245, 7.013, 3.398], [7.494, 2.872, 9.993], [0.84, 7.5, 5.915], [5.713, 7.785, 7.283], [3.326, 5.354, 2.487], [10.431, 5.295, 2.071], [0.802, 6.795, 8.633], [3.202, 7.783, 7.026], [6.199, 1.688, 2.428], [9.471, 5.706, 10.708], [3.407, 3.181, 6.024], [8.016, 1.188, 6.352], [8.837, 0.688, 9.171], [6.008, 5.599, 2.376], [4.74, 6.984, 0.267], [3.196, 1.003, 0.185], [5.48, 3.73, 0.506], [1.213, 1.607, 6.91], [10.744, 2.554, 1.526], [7.792, 6.133, 6.21], [5.674, 8.889, 9.479], [10.211, 10.872, 6.188], [9.872, 2.958, 5.257], [7.806, 4.345, 4.444], [10.472, 10.925, 0.852], [2.318, 4.813, 8.26], [10.068, 5.843, 4.664], [3.836, 2.661, 9.103], [6.11, 0.81, 8.233], [6.06, 7.651, 4.789], [3.678, 10.744, 8.912], [10.96, 4.931, 6.838], [0.75, 9.434, 8.14], [4.708, 10.143, 6.695], [5.028, 5.336, 4.817], [3.666, 8.125, 4.423], [4.378, 9.719, 0.452], [8.238, 3.656, 1.234]], "Ta": [[6.879, 5.903, 4.007], [6.875, 2.346, 0.778], [1.804, 1.873, 5.289], [1.032, 8.529, 9.891], [9.222, 4.658, 5.841], [1.279, 5.985, 6.96], [6.282, 0.008, 6.527], [4.218, 8.985, 8.24], [10.885, 0.911, 2.289], [7.833, 7.839, 7.166], [4.89, 1.195, 3.804], [8.935, 7.503, 10.851], [9.534, 1.117, 5.145], [10.21, 7.071, 3.147], [2.799, 10.553, 1.214]]}}, "run_times": ["melt and quench on the learned potential PET-MAD-S 1.6, 6 runs (98 atoms): 6,275 to 8,030 s each on 4 vCPUs (AMD EPYC).", "r²SCAN+rVV10 relaxation in VASP, 6 runs (98 atoms): 383 to 1,455 s each on 16 vCPUs (AMD EPYC, Intel Xeon).", "r²SCAN response to a field in VASP, 4 runs (98 atoms): 1,919 to 2,686 s each on 16 vCPUs (AMD EPYC, Intel Xeon).", "r²SCAN+rVV10 force constants in VASP, 4 runs (98 atoms): 536 to 1,220 s each on 16 vCPUs (AMD EPYC, Intel Xeon).", "r²SCAN+rVV10 elastic constants in VASP, 6 runs (98 atoms): 798 to 1,574 s each on 16 vCPUs (AMD EPYC, Intel Xeon).", "HSE06 levels in VASP, 4 runs (98 atoms): 212 to 529 s each on 16 vCPUs (AMD EPYC, Intel Xeon).", "r²SCAN optical spectrum in VASP, 4 runs (98 atoms): 709 to 977 s each on 16 vCPUs (AMD EPYC).", "r²SCAN response to a field in VASP (again, by damped steps, as the Born charges had missed their sum rule) (98 atoms): 2,412 s on 16 vCPUs (Intel Xeon)."]}